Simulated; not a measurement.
{"formula": "K7Ta(SO4)6", "space_group": "R-3", "property": "infrared spectrum", "method": {"name": "r²SCAN, from the harmonic vibrations at Γ and the Born charges", "program": "dft", "known_error": "In our tests of r²SCAN on 200 measured infrared and Raman lines of 41 crystals, half of the frequencies were within 1.6% and nine in ten within 7%, soft ones worst, but no intensity was compared with a measurement."}, "notes": ["By symmetry, the optical modes are 18Ag + 18Eg, seen in Raman spectra alone; and 19Au + 19Eu, seen in infrared spectra alone.", "Only a few kinds of bond are examined in naming a mode's motion, so it may also stretch others.", "The lines are at their harmonic, transverse frequencies. Stability away from Γ wasn't calculated. Intensities are areas, averaged over directions and for a mole of the formula as it's written. A relative one has the largest as 100, and is null where symmetry forbids the line. Brackets give the direction of the field that is absorbed. Only the main shares of the kinetic energy are given.", "The values leave out spin–orbit coupling.", "The remaining notes are on the crystal's structure and ground state.", "In a wide-gap oxide of Ti, V, Nb, Ta, Mo or W, the gap in r²SCAN is typically 0 to 15% below the measured edge of absorption, by our tests.", "With spin–orbit coupling a gap in r²SCAN is usually too narrow, so it needn't be nearer the real one than the gap without."], "caution": "Some of these results are doubtful; see the notes after them.", "structure": {"cell": {"a": 15.257, "c": 9.233}, "sites": [["K", "3a", 0, 0, 0], ["K", "18f", 0.0639, 0.2834, 0.1149], ["Ta", "3b", 0, 0, 0.5], ["S", "18f", 0.0335, 0.1914, 0.7243], ["O", "18f", -0.0109, 0.1528, 0.8671], ["O", "18f", -0.0044, 0.7385, 0.3352], ["O", "18f", 0.0153, 0.9028, 0.3779], ["O", "18f", 0.1028, 0.5784, 0.389]], "relaxed_in": "r²SCAN", "starting_structure": "a measured one from the Crystallography Open Database"}, "values": {"infrared_active_lines": 38, "strongest_line_cm-1": 836, "its_intensity_km_per_mol": 6151, "total_intensity_km_per_mol": 24332, "highest_polar_longitudinal_frequency_cm-1": 1266, "lines": [{"frequency_cm-1": 18, "symmetry": "Au (∥ c)", "relative_intensity": 0, "raman_active": false, "kinetic_energy": "O 65%, K 31%", "motion": "turns SO₄ groups"}, {"frequency_cm-1": 39, "symmetry": "Ag", "relative_intensity": null, "raman_active": true, "kinetic_energy": "O 60%, K 36%"}, {"frequency_cm-1": 45, "symmetry": "Eu (⊥ c)", "relative_intensity": 0, "raman_active": false, "kinetic_energy": "O 67%, K 23%", "motion": "turns SO₄ groups"}, {"frequency_cm-1": 58, "symmetry": "Au (∥ c)", "relative_intensity": 0, "raman_active": false, "kinetic_energy": "O 44%, K 34%"}, {"frequency_cm-1": 64, "symmetry": "Ag", "relative_intensity": null, "raman_active": true, "kinetic_energy": "O 46%, K 36%, S 18%"}, {"frequency_cm-1": 65, "symmetry": "Eg", "relative_intensity": null, "raman_active": true, "kinetic_energy": "O 58%, K 37%"}, {"frequency_cm-1": 70, "symmetry": "Eg", "relative_intensity": null, "raman_active": true, "kinetic_energy": "O 67%, K 20%"}, {"frequency_cm-1": 70, "symmetry": "Eu (⊥ c)", "relative_intensity": 0, "raman_active": false, "kinetic_energy": "O 56%, K 25%"}, {"frequency_cm-1": 72, "symmetry": "Au (∥ c)", "relative_intensity": 0, "raman_active": false, "kinetic_energy": "O 51%, K 32%"}, {"frequency_cm-1": 82, "symmetry": "Eu (⊥ c)", "relative_intensity": 2, "raman_active": false, "kinetic_energy": "K 52%, O 35%"}, {"frequency_cm-1": 83, "symmetry": "Eg", "relative_intensity": null, "raman_active": true, "kinetic_energy": "O 64%, K 18%, S 18%"}, {"frequency_cm-1": 95, "symmetry": "Ag", "relative_intensity": null, "raman_active": true, "kinetic_energy": "K 46%, O 41%"}, {"frequency_cm-1": 101, "symmetry": "Au (∥ c)", "relative_intensity": 2, "raman_active": false, "kinetic_energy": "K 85%"}, {"frequency_cm-1": 111, "symmetry": "Eg", "relative_intensity": null, "raman_active": true, "kinetic_energy": "K 61%, O 31%"}, {"frequency_cm-1": 114, "symmetry": "Ag", "relative_intensity": null, "raman_active": true, "kinetic_energy": "O 73%"}, {"frequency_cm-1": 120, "symmetry": "Eu (⊥ c)", "relative_intensity": 0, "raman_active": false, "kinetic_energy": "K 60%, O 31%"}, {"frequency_cm-1": 126, "symmetry": "Ag", "relative_intensity": null, "raman_active": true, "kinetic_energy": "K 94%"}, {"frequency_cm-1": 132, "symmetry": "Eg", "relative_intensity": null, "raman_active": true, "kinetic_energy": "O 60%, K 31%"}, {"frequency_cm-1": 133, "symmetry": "Au (∥ c)", "relative_intensity": 2, "raman_active": false, "kinetic_energy": "K 70%, O 19%"}, {"frequency_cm-1": 133, "symmetry": "Eu (⊥ c)", "relative_intensity": 0, "raman_active": false, "kinetic_energy": "O 70%, S 17%"}, {"frequency_cm-1": 139, "symmetry": "Ag", "relative_intensity": null, "raman_active": true, "kinetic_energy": "O 63%, K 20%, S 17%"}, {"frequency_cm-1": 143, "symmetry": "Eu (⊥ c)", "relative_intensity": 5, "raman_active": false, "kinetic_energy": "K 70%, O 22%"}, {"frequency_cm-1": 144, "symmetry": "Au (∥ c)", "relative_intensity": 0, "raman_active": false, "kinetic_energy": "O 75%"}, {"frequency_cm-1": 145, "symmetry": "Eg", "relative_intensity": null, "raman_active": true, "kinetic_energy": "K 69%, O 28%"}, {"frequency_cm-1": 156, "symmetry": "Au (∥ c)", "relative_intensity": 2, "raman_active": false, "kinetic_energy": "K 48%, O 42%"}, {"frequency_cm-1": 159, "symmetry": "Eu (⊥ c)", "relative_intensity": 2, "raman_active": false, "kinetic_energy": "O 50%, K 43%"}, {"frequency_cm-1": 166, "symmetry": "Eg", "relative_intensity": null, "raman_active": true, "kinetic_energy": "K 48%, O 42%"}, {"frequency_cm-1": 170, "symmetry": "Eu (⊥ c)", "relative_intensity": 0, "raman_active": false, "kinetic_energy": "K 53%, O 37%"}, {"frequency_cm-1": 179, "symmetry": "Ag", "relative_intensity": null, "raman_active": true, "kinetic_energy": "K 53%, O 44%"}, {"frequency_cm-1": 181, "symmetry": "Au (∥ c)", "relative_intensity": 2, "raman_active": false, "kinetic_energy": "K 54%, O 39%"}, {"frequency_cm-1": 181, "symmetry": "Eu (⊥ c)", "relative_intensity": 8, "raman_active": false, "kinetic_energy": "O 46%, K 36%"}, {"frequency_cm-1": 191, "symmetry": "Eg", "relative_intensity": null, "raman_active": true, "kinetic_energy": "O 69%, S 16%"}, {"frequency_cm-1": 205, "symmetry": "Au (∥ c)", "relative_intensity": 0, "raman_active": false, "kinetic_energy": "O 69%, Ta 16%", "motion": "turns SO₄ groups"}, {"frequency_cm-1": 208, "symmetry": "Ag", "relative_intensity": null, "raman_active": true, "kinetic_energy": "O 88%", "motion": "turns SO₄ groups"}, {"frequency_cm-1": 250, "symmetry": "Eg", "relative_intensity": null, "raman_active": true, "kinetic_energy": "O 84%"}, {"frequency_cm-1": 273, "symmetry": "Ag", "relative_intensity": null, "raman_active": true, "kinetic_energy": "O 80%, S 19%", "motion": "shifts SO₄ groups"}, {"frequency_cm-1": 276, "symmetry": "Eu (⊥ c)", "relative_intensity": 16, "raman_active": false, "kinetic_energy": "O 58%, Ta 32%"}, {"frequency_cm-1": 279, "symmetry": "Au (∥ c)", "relative_intensity": 9, "raman_active": false, "kinetic_energy": "O 59%, Ta 32%"}, {"frequency_cm-1": 425, "symmetry": "Au (∥ c)", "relative_intensity": 2, "raman_active": false, "kinetic_energy": "O 98%", "motion": "bends SO₄ groups"}, {"frequency_cm-1": 430, "symmetry": "Eg", "relative_intensity": null, "raman_active": true, "kinetic_energy": "O 99%", "motion": "bends SO₄ groups"}, {"frequency_cm-1": 432, "symmetry": "Ag", "relative_intensity": null, "raman_active": true, "kinetic_energy": "O 100%", "motion": "bends SO₄ groups"}, {"frequency_cm-1": 438, "symmetry": "Eu (⊥ c)", "relative_intensity": 4, "raman_active": false, "kinetic_energy": "O 98%", "motion": "bends SO₄ groups"}, {"frequency_cm-1": 440, "symmetry": "Eu (⊥ c)", "relative_intensity": 0, "raman_active": false, "kinetic_energy": "O 99%", "motion": "bends SO₄ groups"}, {"frequency_cm-1": 451, "symmetry": "Au (∥ c)", "relative_intensity": 0, "raman_active": false, "kinetic_energy": "O 100%", "motion": "bends SO₄ groups"}, {"frequency_cm-1": 452, "symmetry": "Eg", "relative_intensity": null, "raman_active": true, "kinetic_energy": "O 99%", "motion": "bends SO₄ groups"}, {"frequency_cm-1": 452, "symmetry": "Ag", "relative_intensity": null, "raman_active": true, "kinetic_energy": "O 100%", "motion": "bends SO₄ groups"}, {"frequency_cm-1": 581, "symmetry": "Au (∥ c)", "relative_intensity": 4, "raman_active": false, "kinetic_energy": "O 77%, S 23%", "motion": "bends SO₄ groups"}, {"frequency_cm-1": 582, "symmetry": "Ag", "relative_intensity": null, "raman_active": true, "kinetic_energy": "O 78%, S 22%", "motion": "bends SO₄ groups"}, {"frequency_cm-1": 583, "symmetry": "Eg", "relative_intensity": null, "raman_active": true, "kinetic_energy": "O 77%, S 23%", "motion": "bends SO₄ groups"}, {"frequency_cm-1": 584, "symmetry": "Eu (⊥ c)", "relative_intensity": 12, "raman_active": false, "kinetic_energy": "O 76%, S 23%", "motion": "bends SO₄ groups"}, {"frequency_cm-1": 592, "symmetry": "Eu (⊥ c)", "relative_intensity": 2, "raman_active": false, "kinetic_energy": "O 80%, S 20%", "motion": "bends SO₄ groups"}, {"frequency_cm-1": 592, "symmetry": "Eg", "relative_intensity": null, "raman_active": true, "kinetic_energy": "O 77%, S 23%", "motion": "bends SO₄ groups"}, {"frequency_cm-1": 595, "symmetry": "Au (∥ c)", "relative_intensity": 3, "raman_active": false, "kinetic_energy": "O 80%, S 20%", "motion": "bends SO₄ groups"}, {"frequency_cm-1": 599, "symmetry": "Ag", "relative_intensity": null, "raman_active": true, "kinetic_energy": "O 81%, S 19%", "motion": "bends SO₄ groups"}, {"frequency_cm-1": 655, "symmetry": "Eg", "relative_intensity": null, "raman_active": true, "kinetic_energy": "O 60%, S 40%", "motion": "bends SO₄ groups"}, {"frequency_cm-1": 659, "symmetry": "Au (∥ c)", "relative_intensity": 2, "raman_active": false, "kinetic_energy": "O 56%, S 41%", "motion": "bends SO₄ groups"}, {"frequency_cm-1": 660, "symmetry": "Eu (⊥ c)", "relative_intensity": 4, "raman_active": false, "kinetic_energy": "O 58%, S 39%", "motion": "bends SO₄ groups"}, {"frequency_cm-1": 663, "symmetry": "Ag", "relative_intensity": null, "raman_active": true, "kinetic_energy": "O 61%, S 39%", "motion": "bends SO₄ groups"}, {"frequency_cm-1": 824, "symmetry": "Au (∥ c)", "relative_intensity": 66, "raman_active": false, "kinetic_energy": "O 78%, S 22%", "motion": "stretches S–O antisymmetrically"}, {"frequency_cm-1": 836, "symmetry": "Eu (⊥ c)", "relative_intensity": 100, "raman_active": false, "kinetic_energy": "O 79%, S 21%", "motion": "stretches S–O antisymmetrically"}, {"frequency_cm-1": 873, "symmetry": "Eg", "relative_intensity": null, "raman_active": true, "kinetic_energy": "O 81%, S 19%", "motion": "stretches S–O antisymmetrically"}, {"frequency_cm-1": 1028, "symmetry": "Ag", "relative_intensity": null, "raman_active": true, "kinetic_energy": "O 100%", "motion": "stretches S–O symmetrically"}, {"frequency_cm-1": 1048, "symmetry": "Eg", "relative_intensity": null, "raman_active": true, "kinetic_energy": "O 92%", "motion": "stretches S–O"}, {"frequency_cm-1": 1050, "symmetry": "Au (∥ c)", "relative_intensity": 8, "raman_active": false, "kinetic_energy": "O 91%", "motion": "stretches S–O"}, {"frequency_cm-1": 1051, "symmetry": "Eu (⊥ c)", "relative_intensity": 7, "raman_active": false, "kinetic_energy": "O 91%", "motion": "stretches S–O"}, {"frequency_cm-1": 1111, "symmetry": "Ag", "relative_intensity": null, "raman_active": true, "kinetic_energy": "O 71%, S 29%", "motion": "stretches S–O antisymmetrically"}, {"frequency_cm-1": 1194, "symmetry": "Au (∥ c)", "relative_intensity": 33, "raman_active": false, "kinetic_energy": "O 56%, S 44%", "motion": "stretches S–O antisymmetrically"}, {"frequency_cm-1": 1206, "symmetry": "Eg", "relative_intensity": null, "raman_active": true, "kinetic_energy": "O 55%, S 45%", "motion": "stretches S–O antisymmetrically"}, {"frequency_cm-1": 1215, "symmetry": "Eu (⊥ c)", "relative_intensity": 80, "raman_active": false, "kinetic_energy": "O 55%, S 45%", "motion": "stretches S–O antisymmetrically"}, {"frequency_cm-1": 1219, "symmetry": "Ag", "relative_intensity": null, "raman_active": true, "kinetic_energy": "O 55%, S 45%", "motion": "stretches S–O antisymmetrically"}, {"frequency_cm-1": 1236, "symmetry": "Eu (⊥ c)", "relative_intensity": 10, "raman_active": false, "kinetic_energy": "O 55%, S 45%", "motion": "stretches S–O antisymmetrically"}, {"frequency_cm-1": 1237, "symmetry": "Ag", "relative_intensity": null, "raman_active": true, "kinetic_energy": "O 55%, S 45%", "motion": "stretches S–O antisymmetrically"}, {"frequency_cm-1": 1242, "symmetry": "Eg", "relative_intensity": null, "raman_active": true, "kinetic_energy": "O 55%, S 45%", "motion": "stretches S–O antisymmetrically"}, {"frequency_cm-1": 1260, "symmetry": "Au (∥ c)", "relative_intensity": 3, "raman_active": false, "kinetic_energy": "O 55%, S 45%", "motion": "stretches S–O antisymmetrically"}]}, "ground_state": {"method": "r²SCAN", "program": "dft", "energy_above_hull_meV_per_atom": 0, "magnetic_order": "none"}, "notes_on_the_results": {"notes": ["The second strongest line, at 1215 cm⁻¹, is 80% as strong as the strongest, so a small error could make them change places.", "The Born charges, as means over directions and each element's atoms, are 1.23 for K, 6.24 for Ta, 3.67 for S and −1.54 for O. A line's dipole needn't follow from the mean Born charges, since their principal values run from 3.01 to 4.79 for S and from −4.52 to −0.84 for O.", "The lowest vibration at Γ, at 18 cm⁻¹, is too near zero to tell whether the crystal would distort."]}, "run_times": {"this_property": ["r²SCAN DFPT Γ-point phonons, permittivity and Born charges with their ground state (38 atoms, 3×3×3 k-mesh, further k-points of its own for the field's response): 75 s on 16 vCPUs (AMD EPYC)."]}}